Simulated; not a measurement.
{"material": "HfO2 with Al on 6.25% of the cation sites, Ti on 3.12% of the cation sites and compensating vacancies on 1.56% of the O sites, stress-free", "wanted": "its permittivity, stiffness and piezoelectric constants", "series": ["Fluorite oxides with 2 Al on cation sites, 1 Ti on cation sites and 1 anion vacancy, in a cell of 32 formula units, stress-free: the host changes", "HfO2 with 2 Al on cation sites, 1 X on cation sites and 1 anion vacancy, in a cell of 32 formula units, stress-free: the element X changes", "HfO2 with 2 X on cation sites, 1 Ti on cation sites and 1 anion vacancy, in a cell of 32 formula units, stress-free: the element X changes", "HfO2 with 2n Al on cation sites, n Ti on cation sites and n anion vacancies, in a cell of 32 formula units, stress-free: the number n changes"], "method": "Plane-wave PAW DFT in our DFT code, at 0 K, in a neutral periodic cell of 32 formula units, Hf29Al2TiO63, with a smooth cutoff centred at 570 eV (510 in HSE06). Structures were searched with the learned potential PET-MAD, and relaxed on the forces of r²SCAN+rVV10. The cations are in one fixed quasi-random arrangement. Vacancies and guest anions are on the lowest sites that a search of each stress-free phase found. The search for the tetragonal phase leans against forms in which Hf and Zr lose their eighth bond, so such a form can lie lower. The cell's edges are relaxed and its angles held, but for the monoclinic one. Values in r²SCAN, PBEsol, LDA and HSE06 are each relaxed again in that functional, on its own lattice. Gaps are between the last filled and the first empty level on four k-points that include Γ, after a search for lower electronic states. Optical permittivities and Born charges are by perturbation theory, on k-points that our DFT code refines. The ions' harmonic response, the stiffness and the Berry phases are by finite differences on the k-point (¼, ¼, ¼), and in HSE06 on those four points.", "definitions": "Permittivities are relative and at fixed strain, stiffnesses are at fixed field, and piezoelectric constants are the proper ones. All are those of one domain, with no part from moving walls, hopping defects or a change of phase. Axes 1, 2 and 3 are x, y and z, which lie along or near each cell's a, b and c. In the polar phase a is the long axis, and c points along the polarisation as counted from the fluorite structure. The tetragonal phase has a cell like the fluorite's, and its fourfold axis is that of its largest shift, which is usually a. d33f is along c, with the plane across it clamped. A mean is a third of the trace. The effective polar frequency is that at which one vibration with all the Born charges' strength would give the ions' part of the permittivity. The shifts are means along axis 3, for a field or a strain along it, and linearity is tested only there. Coordinations are Hoppe's effective ones.", "known_errors": ["Mean errors of r²SCAN+rVV10 against measurements at room temperature, with marks that were set beforehand: monoclinic and polar fluorites' static permittivity, 17% on 4 values (mark 25%); bulk yttria-stabilised zirconia's static permittivity, 21% on 4 values (mark 20%) and 44% on 1 change with doping, which misses; doped tetragonal and cubic films' static permittivity, 41% on 6 values (mark 25%), which misses; yttria-stabilised zirconia's optical permittivity, 9% on 1 value (mark 10%).", "For HfO2 and its alloys alone, the sizes were off by these amounts: static permittivity −31 to +145% (8 values).", "For ZrO2 and its alloys alone, the sizes were off by these amounts: static permittivity −11 to +27% (6 values); optical permittivity +9% (1 value).", "Laboratories differ by up to about half on these permittivities. Stiffnesses, piezoelectric constants, strained films and uncompensated vacancies weren't checked against measurements.", "Against denser k-meshes, in one or two doped cells, the semilocal permittivities, stiffnesses and e33 moved by 0.2% at most, and the shears' e by under 2%, but the one k-point splits tetragonal HfO2's two equal principal values by up to 6%.", "In 16 polar cells VASP, along our DFT code's patterns of shifts, differed on average by 2.9% in the ions' part of ε33, 3.7% in e33 and 0.6% in C33.", "In 3 doped hafnias, the standard deviation between two or three quasi-random arrangements was 0 to 2% in the monoclinic phase's mean static permittivity, 1 to 5% in the polar one's, 18 to 39% in the tetragonal one's and 7 to 43% in e33.", "In 5 doped zirconias, the standard deviation between two or three quasi-random arrangements was 0 to 1% in the monoclinic phase's mean static permittivity, 1 to 10% in the polar one's, 2 to 7% in the tetragonal one's and 3 to 32% in e33."], "doubts": ["Some of these results are doubtful; see the notes after them."], "phases": {"polar orthorhombic (Pca2₁)": {"mean_static_permittivity": {"r²SCAN+rVV10": 24.0, "r²SCAN": 25.0, "PBEsol": 24.8, "LDA": 23.7, "HSE06": 24.3}, "static_permittivity_11_22_33": {"r²SCAN+rVV10": [19.1, 24.7, 28.1], "r²SCAN": [19.5, 25.9, 29.7], "PBEsol": [20.3, 26.2, 28.1], "LDA": [19.3, 25.0, 26.8], "HSE06": [18.8, 25.3, 28.8]}, "mean_optical_permittivity": {"r²SCAN+rVV10": 4.68, "r²SCAN": 4.65, "PBEsol": 5.09, "LDA": 5.11, "HSE06": 4.37}, "e33_C_per_m2": {"r²SCAN+rVV10": -1.59, "r²SCAN": -1.7, "PBEsol": -1.42, "LDA": -1.52, "HSE06": -1.58}, "e31_C_per_m2": {"r²SCAN+rVV10": -2.14, "r²SCAN": -2.85, "PBEsol": -1.92, "LDA": -1.3, "HSE06": -2.49}, "e32_C_per_m2": {"r²SCAN+rVV10": -1.79, "r²SCAN": -1.93, "PBEsol": -1.65, "LDA": -1.67, "HSE06": -1.78}, "e15_C_per_m2": {"r²SCAN+rVV10": -0.35, "r²SCAN": -0.51, "PBEsol": -0.33, "LDA": -0.15, "HSE06": -0.42}, "e24_C_per_m2": {"r²SCAN+rVV10": 0.84, "r²SCAN": 0.84, "PBEsol": 0.85, "LDA": 0.96, "HSE06": 0.83}, "d33_pm_per_V": {"r²SCAN+rVV10": -1.9, "r²SCAN": -2.0, "PBEsol": -1.7, "LDA": -2.3, "HSE06": -1.8}, "d31_pm_per_V": {"r²SCAN+rVV10": -5.4, "r²SCAN": -11.6, "PBEsol": -4.6, "LDA": -1.2, "HSE06": -9.1}, "d32_pm_per_V": {"r²SCAN+rVV10": -2.3, "r²SCAN": -1.6, "PBEsol": -2.4, "LDA": -3.2, "HSE06": -1.8}, "d15_pm_per_V": {"r²SCAN+rVV10": -5.9, "r²SCAN": -13.3, "PBEsol": -5.3, "LDA": -1.8, "HSE06": -10.2}, "d24_pm_per_V": {"r²SCAN+rVV10": 12.1, "r²SCAN": 13.3, "PBEsol": 12.7, "LDA": 13.8, "HSE06": 12.8}, "d33f_pm_per_V": {"r²SCAN+rVV10": -3.95, "r²SCAN": -4.65, "PBEsol": -3.65, "LDA": -3.73, "HSE06": -4.05}, "C11_C22_C33_GPa": {"r²SCAN+rVV10": [323, 400, 407], "r²SCAN": [278, 392, 399], "PBEsol": [320, 381, 390], "LDA": [365, 401, 409], "HSE06": [274, 397, 403]}, "C23_C13_C12_GPa": {"r²SCAN+rVV10": [134, 99, 132], "r²SCAN": [130, 80, 113], "PBEsol": [131, 103, 131], "LDA": [139, 122, 152], "HSE06": [131, 77, 113]}, "C44_C55_C66_GPa": {"r²SCAN+rVV10": [76, 61, 107], "r²SCAN": [73, 45, 98], "PBEsol": [72, 62, 102], "LDA": [76, 73, 111], "HSE06": [74, 43, 96]}, "Hill_bulk_and_shear_moduli_GPa": {"r²SCAN+rVV10": [204, 94], "r²SCAN": [181, 83], "PBEsol": [201, 91], "LDA": [222, 99], "HSE06": [183, 84]}, "gap_eV": {"r²SCAN+rVV10": 3.73, "r²SCAN": 3.72, "PBEsol": 3.31, "LDA": 3.31, "HSE06": 5.11}, "lattice_constants_A": {"r²SCAN+rVV10": [5.226, 4.986, 5.029], "r²SCAN": [5.25, 4.997, 5.044], "PBEsol": [5.222, 4.986, 5.027], "LDA": [5.17, 4.946, 4.984], "HSE06": [5.252, 4.999, 5.046]}, "what_explains_them_in_r²SCAN+rVV10": {"volume_per_cation_site_A3": 32.76, "density_g_per_cm3": 9.956, "by_element": {"Al": {"coordination": 5.1, "bond_A": 1.913, "bader_charge_e": 2.59, "mean_born_charge_e": 3.35, "shift_against_O_pm_per_MV_per_cm": 0.95, "shift_against_O_pm_per_percent_of_strain": -1.68}, "Hf": {"coordination": 6.6, "bond_A": 2.122, "bader_charge_e": 2.73, "mean_born_charge_e": 5.17, "shift_against_O_pm_per_MV_per_cm": 0.98, "shift_against_O_pm_per_percent_of_strain": -1.06}, "Ti": {"coordination": 5.5, "bond_A": 1.951, "bader_charge_e": 2.35, "mean_born_charge_e": 5.2, "shift_against_O_pm_per_MV_per_cm": 1.35, "shift_against_O_pm_per_percent_of_strain": -1.23}, "O": {"coordination": 3.3, "bond_A": 2.1, "bader_charge_e": -1.37, "mean_born_charge_e": -2.57}}, "largest_shear_stress_that_the_held_shape_leaves_GPa": 0.9, "anions'_mean_polar_shift_A": 0.236, "vacancies'_and_guest_anions'_sites": [{"what": "anion vacancy", "bonded_sites": ["Al", "Hf", "Hf"], "nearest_dopant_A": 2.1}], "effective_polar_frequency_per_cm": 287, "ions'_part_of_the_permittivity_33": {"linear": 23.4, "between fields of ±1 MV/cm": 23.5}, "with_the_ions_clamped": {"e33_C_per_m2": 0.55, "C33_GPa": 461}, "ions'_part_of_e33_C_per_m2": {"linear": -2.15, "between strains of ±0.5%": -2.16}}}, "tetragonal (P4₂/nmc)": {"mean_static_permittivity": {"r²SCAN+rVV10": 27.1, "r²SCAN": 28.7, "PBEsol": 28.4, "LDA": 26.4, "HSE06": 28.0}, "static_permittivity's_principal_values": {"r²SCAN+rVV10": [19.4, 30.4, 31.6], "r²SCAN": [19.5, 31.9, 34.8], "PBEsol": [20.6, 31.4, 33.2], "LDA": [19.8, 28.6, 30.8], "HSE06": [19.0, 30.8, 34.1]}, "mean_optical_permittivity": {"r²SCAN+rVV10": 4.66, "r²SCAN": 4.64, "PBEsol": 5.06, "LDA": 5.08, "HSE06": 4.35}, "Hill_bulk_and_shear_moduli_GPa": {"r²SCAN+rVV10": [213, 80]}, "gap_eV": {"r²SCAN+rVV10": 3.51, "r²SCAN": 3.54, "PBEsol": 3.1, "LDA": 3.09, "HSE06": 4.97}, "lattice_constants_A": {"r²SCAN+rVV10": [5.171, 5.034, 5.045], "r²SCAN": [5.194, 5.046, 5.055], "PBEsol": [5.163, 5.034, 5.045], "LDA": [5.108, 4.992, 5.005], "HSE06": [5.191, 5.047, 5.056]}, "share_of_Hf_and_Zr_with_eight_bonds_of_those_that_vacancies_allow": {"r²SCAN+rVV10": 0.39, "r²SCAN": 0.39, "PBEsol": 0.39, "LDA": 0.39, "HSE06": 0.39}, "what_explains_them_in_r²SCAN+rVV10": {"volume_per_cation_site_A3": 32.83, "density_g_per_cm3": 9.936, "by_element": {"Al": {"coordination": 4.1, "bond_A": 1.795, "bader_charge_e": 2.58, "mean_born_charge_e": 3.12, "shift_against_O_pm_per_MV_per_cm": 0.77}, "Hf": {"coordination": 6.6, "bond_A": 2.129, "bader_charge_e": 2.73, "mean_born_charge_e": 5.18, "shift_against_O_pm_per_MV_per_cm": 1.1}, "Ti": {"coordination": 5.1, "bond_A": 1.922, "bader_charge_e": 2.35, "mean_born_charge_e": 5.18, "shift_against_O_pm_per_MV_per_cm": 1.03}, "O": {"coordination": 3.2, "bond_A": 2.095, "bader_charge_e": -1.38, "mean_born_charge_e": -2.56}}, "largest_shear_stress_that_the_held_shape_leaves_GPa": 2.3, "anions'_mean_tetragonal_shift_along_a_b_c_A": [0.31, 0.05, 0.06], "vacancies'_and_guest_anions'_sites": [{"what": "anion vacancy", "bonded_sites": ["Al", "Hf", "Hf", "Hf"], "nearest_dopant_A": 2.1}], "effective_polar_frequency_per_cm": 264, "ions'_part_of_the_permittivity_33": {"linear": 26.4, "between fields of ±1 MV/cm": 26.5}}}, "monoclinic (P2₁/c)": {"mean_static_permittivity": {"r²SCAN+rVV10": 17.9, "r²SCAN": 18.3, "PBEsol": 18.7, "LDA": 17.8, "HSE06": 17.7}, "static_permittivity's_principal_values": {"r²SCAN+rVV10": [14.6, 18.4, 20.8], "r²SCAN": [15.0, 18.7, 21.2], "PBEsol": [15.4, 19.2, 21.6], "LDA": [14.6, 18.4, 20.3], "HSE06": [14.9, 18.1, 20.1]}, "mean_optical_permittivity": {"r²SCAN+rVV10": 4.52, "r²SCAN": 4.49, "PBEsol": 4.9, "LDA": 4.93, "HSE06": 4.21}, "Hill_bulk_and_shear_moduli_GPa": {"r²SCAN+rVV10": [204, 90]}, "gap_eV": {"r²SCAN+rVV10": 3.66, "r²SCAN": 3.69, "PBEsol": 3.25, "LDA": 3.25, "HSE06": 5.07}, "lattice_constants_A": {"r²SCAN+rVV10": [5.284, 5.087, 5.121], "r²SCAN": [5.303, 5.102, 5.129], "PBEsol": [5.274, 5.085, 5.131], "LDA": [5.217, 5.038, 5.096], "HSE06": [5.306, 5.111, 5.125]}, "what_explains_them_in_r²SCAN+rVV10": {"angles_deg": [90.0, 90.0, 99.3], "volume_per_cation_site_A3": 33.96, "density_g_per_cm3": 9.604, "by_element": {"Al": {"coordination": 5.2, "bond_A": 1.923, "bader_charge_e": 2.59, "mean_born_charge_e": 3.3, "shift_against_O_pm_per_MV_per_cm": 0.52}, "Hf": {"coordination": 6.5, "bond_A": 2.116, "bader_charge_e": 2.72, "mean_born_charge_e": 5.1, "shift_against_O_pm_per_MV_per_cm": 0.52}, "Ti": {"coordination": 5.1, "bond_A": 1.962, "bader_charge_e": 2.35, "mean_born_charge_e": 5.11, "shift_against_O_pm_per_MV_per_cm": 1.03}, "O": {"coordination": 3.3, "bond_A": 2.098, "bader_charge_e": -1.37, "mean_born_charge_e": -2.53}}, "largest_shear_stress_that_the_held_shape_leaves_GPa": 1.3, "vacancies'_and_guest_anions'_sites": [{"what": "anion vacancy", "bonded_sites": ["Al", "Hf", "Hf"], "nearest_dopant_A": 2.1}], "effective_polar_frequency_per_cm": 338, "ions'_part_of_the_permittivity_33": {"linear": 14.0, "between fields of ±1 MV/cm": 14.0}}}}, "changes": {"from": "HfO2, stress-free", "the polar phase's mean static permittivity": {"r²SCAN+rVV10": 3.1, "r²SCAN": 3.4, "PBEsol": 2.5, "LDA": 2.6, "HSE06": 3.5, "methods_agree_on_the_sign": "yes"}, "the polar phase's e33, in C/m²": {"r²SCAN+rVV10": -0.19, "r²SCAN": -0.43, "PBEsol": -0.08, "LDA": -0.05, "HSE06": -0.28, "methods_agree_on_the_sign": "yes"}, "the polar phase's d33 with its plane clamped, in pm/V": {"r²SCAN+rVV10": -0.53, "r²SCAN": -1.55, "PBEsol": -0.23, "LDA": -0.09, "HSE06": -0.94, "methods_agree_on_the_sign": "yes"}, "the tetragonal phase's mean static permittivity": {"r²SCAN+rVV10": -52.5, "r²SCAN": -93.4, "PBEsol": -57.0, "LDA": -29.8, "HSE06": -53.3, "methods_agree_on_the_sign": "yes"}, "the monoclinic phase's mean static permittivity": {"r²SCAN+rVV10": 0.6, "r²SCAN": 0.7, "PBEsol": 0.5, "LDA": 0.3, "HSE06": 0.7, "methods_agree_on_the_sign": "yes"}}, "r²SCAN+rVV10_structure_of_the_polar_phase": {"cell_A": [[10.452, 0.0, 0.0], [0.0, 9.971, 0.0], [0.0, 0.0, 10.059]], "fractional_positions": {"Al": "0.0074 0.9936 0.9960; 0.4672 0.5037 0.4853", "Hf": "0.9841 0.9915 0.5005; 0.0159 0.7599 0.7527; 0.0134 0.7667 0.2409; 0.9802 0.4883 0.9976; 0.9914 0.4926 0.4978; 0.0097 0.2486 0.7538; 0.0158 0.2539 0.2504; 0.7674 0.9859 0.7572; 0.7571 0.9904 0.2580; 0.7343 0.7509 0.9927; 0.7300 0.7514 0.5001; 0.7656 0.4915 0.2578; 0.7231 0.2707 0.9939; 0.7393 0.2648 0.5132; 0.4915 0.9914 0.9983; 0.4850 0.9927 0.5038; 0.5145 0.7454 0.7415; 0.5155 0.7549 0.2488; 0.4748 0.4897 0.0072; 0.5131 0.2609 0.7479; 0.5197 0.2659 0.2676; 0.2670 0.9893 0.7543; 0.2691 0.9924 0.2484; 0.2350 0.7581 0.9986; 0.2327 0.7589 0.4982; 0.2683 0.4923 0.7439; 0.2624 0.4907 0.2528; 0.2292 0.2547 0.0008; 0.2393 0.2588 0.5016", "Ti": "0.7808 0.4992 0.7383", "O": "0.8624 0.8408 0.8673; 0.8852 0.8549 0.6205; 0.8606 0.8533 0.3689; 0.8941 0.9090 0.1133; 0.9355 0.5867 0.8175; 0.8196 0.5872 0.5722; 0.9338 0.5936 0.3195; 0.8176 0.5908 0.0784; 0.8535 0.3637 0.8678; 0.8985 0.3605 0.6237; 0.8665 0.3571 0.3763; 0.8768 0.3407 0.1207; 0.9240 0.0910 0.8602; 0.8271 0.0991 0.5940; 0.9243 0.0937 0.3259; 0.6134 0.8796 0.8721; 0.6359 0.8880 0.6243; 0.6147 0.8954 0.3744; 0.6451 0.8843 0.1236; 0.6854 0.6390 0.8149; 0.5634 0.6449 0.5632; 0.6826 0.6601 0.3196; 0.5650 0.6562 0.0681; 0.5968 0.3784 0.8950; 0.6622 0.3804 0.6607; 0.6089 0.4021 0.4019; 0.6288 0.3960 0.1388; 0.6761 0.1451 0.8384; 0.5735 0.1565 0.5779; 0.6841 0.1626 0.3362; 0.6013 0.1388 0.0955; 0.3658 0.8540 0.8750; 0.3846 0.8544 0.6248; 0.3658 0.8564 0.3740; 0.3924 0.8574 0.1231; 0.4310 0.5884 0.8269; 0.3193 0.5912 0.5632; 0.4314 0.5890 0.3194; 0.3095 0.5880 0.0741; 0.3546 0.3540 0.8731; 0.4015 0.3705 0.6203; 0.3662 0.3614 0.3792; 0.3818 0.3481 0.1292; 0.4328 0.0910 0.8264; 0.3230 0.0952 0.5802; 0.4327 0.0949 0.3285; 0.3262 0.0917 0.0709; 0.1110 0.8982 0.8821; 0.1350 0.8951 0.6270; 0.1129 0.8965 0.3738; 0.1444 0.8890 0.1264; 0.1840 0.6609 0.8183; 0.0686 0.6597 0.5726; 0.1778 0.6617 0.3178; 0.0589 0.6631 0.0636; 0.1064 0.3872 0.8743; 0.1416 0.3900 0.6245; 0.1171 0.3924 0.3741; 0.1283 0.3923 0.1241; 0.1783 0.1544 0.8239; 0.0706 0.1553 0.5750; 0.1829 0.1584 0.3240; 0.0655 0.1445 0.0772"}}, "notes_on_the_results": {"doubts": ["The polar phase's softest strain has a modulus of 53 GPa in r²SCAN+rVV10, 36 GPa in r²SCAN, 56 GPa in PBEsol, 63 GPa in LDA and 38 GPa in HSE06, so the constants d that involve it are uncertain.", "In every method the tetragonal cell has distorted with the cell's own period, and only 39% of the Hf and Zr that could have eight bonds keep them. That can halve its permittivity."]}, "run_times": ["one phase's search with PET-MAD, and its r²SCAN+rVV10 relaxations in our DFT code, 6 runs (95 atoms): 596 to 2,283 s each on 8 vCPUs (AMD EPYC).", "r²SCAN+rVV10 relaxations and responses to fields and strains, for 3 phases, in our DFT code (95 atoms): 4,609 s on 16 vCPUs (AMD EPYC).", "the phases relaxed again in r²SCAN, in our DFT code, with steps from PET-MAD (95 atoms): 175 s on 8 vCPUs (AMD EPYC).", "r²SCAN relaxations and responses to fields and strains, for 3 phases, in our DFT code (95 atoms): 1,489 s on 16 vCPUs (AMD EPYC).", "the phases relaxed again in PBEsol, in our DFT code, with steps from PET-MAD (95 atoms): 109 s on 8 vCPUs (AMD EPYC).", "PBEsol relaxations and responses to fields and strains, for 3 phases, in our DFT code (95 atoms): 974 s on 16 vCPUs (AMD EPYC).", "the phases relaxed again in LDA, in our DFT code, with steps from PET-MAD (95 atoms): 202 s on 8 vCPUs (AMD EPYC).", "LDA relaxations and responses to fields and strains, for 3 phases, in our DFT code (95 atoms): 973 s on 16 vCPUs (AMD EPYC).", "HSE06 relaxations and responses to fields and strains, for 3 phases, in our DFT code (95 atoms): 443 s on one H200."]}